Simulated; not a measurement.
{"formula": "Y2PtAl6", "space_group": "P-3m1", "property": "optical response and colour of a metal", "method": {"name": "r²SCAN", "program": "dft", "known_error": "In our tests on 21 metals, its reflectance near 633 nm missed the measured one by 4 percentage points in the median, but by 19 to 28 in copper, TiN and AuAl₂, and in an earlier test by 38 in VN."}, "notes": ["The spectrum is that of independent particles, without local fields or spin–orbit coupling. The free electrons' damping isn't calculated, but taken as 0.1 eV. The transitions between bands are smeared by 0.1 eV, and their lifetimes, which would smooth peaks and dips, are left out.", "A reflectance is a flat surface's at normal incidence, and the colour is that of its mirror reflection in daylight. They and ε are means over polarisations. The film is free-standing and has that mean ε, and the sunlight is AM1.5G. The sphere is far smaller than the wavelength, and a value for a range is a mean over photon energy.", "The lowest plasmon is taken as the first energy at which ε₁ rises through zero with an ε₂ under 2, or under 5 if that zero is sharp. The strongest peak of energy loss can lie far higher. Over 8 eV ε₁ often grazes zero, so the plasmon can be many eV wide, and another zero could have counted. Its energy hasn't been tested against measurement."], "values": {"unscreened_plasma_energy_of_free_electrons_eV": 4.05, "least_unscreened_plasma_energy_over_polarisations_eV": 3.95, "polarisation_of_plasmon_and_onset": "none, as they are those of the mean ε", "lowest_plasmon_eV": 15.58, "interband_onset_eV": null, "reflectance_percent": {"450 nm": 54, "550 nm": 58, "633 nm": 58, "650 nm": 57}, "permittivity_at_633_nm": {"ε1": -1.5, "ε2": 24}, "interband_ε2": {"0.5 eV": 70, "0.75 eV": 44, "1 eV": 43, "1.25 eV": 32, "1.5 eV": 28, "2 eV": 24, "3 eV": 15, "5 eV": 8.5}, "plasmonic_quality_−ε1/ε2_at_633_nm": 0.06, "colour_CIELAB": {"L*": 81, "a*": -1, "b*": 3, "C*": 3}, "sunlight_absorbed_by_an_opaque_piece_percent": 39, "daylight_through_a_10_nm_film_percent": 20, "width_of_hyperbolic_range_eV": 0.0, "absorption_of_a_small_sphere_in_water_um2_per_um3": {"400 to 700 nm": 14, "700 to 1350 nm": 4.8}, "mean_interband_ε2_from_800_to_2500_nm": 40}, "structure": {"cell": {"a": 5.763, "c": 5.913}, "sites": [["Y", "2d", "1/3", "2/3", 0.1304], ["Pt", "1a", 0, 0, 0], ["Al", "6i", 0.1718, 0.8282, 0.6777]], "relaxed_in": "r²SCAN", "starting_structure": "a calculated one from the Alexandria database"}, "ground_state": {"method": "r²SCAN", "program": "dft", "energy_above_hull_meV_per_atom": 105, "magnetic_order": "none"}, "notes_on_the_results": {"notes": ["The free electrons' plasma energy is 4.05 eV (4.1 across c and 3.9 along c). With the transitions between bands, the lowest plasmon lies at 15.58 eV, where the mean ε₁ rises through zero and ε₂, with the free electrons' part, is 0.35.", "The mean ε₂ of the transitions between bands is already over 1 at 0.3 eV, the lowest energy that is looked at, so no onset is given. A clear window, in which it stays under 1 just above the plasmon, is looked for only where the plasmon lies under 5 eV.", "The absorption of a small sphere of it in water has no strong, clear peak between 0.5 and 5 eV, but rises to 62 μm² per μm³ by 5 eV. The sphere's plasmon needs ε₁ near −3.5 and a small ε₂.", "From 2.81 eV to 3.36 eV, ε₁ is negative for one polarisation and positive for another, and that is the widest of several such stretches. But to count as hyperbolic it has to be larger in size than ε₂ in both, and no such range is 0.05 eV wide. Within that stretch it comes nearest at 3.20 eV, where ε is −4.3 + 13i across c and 1.5 + 15i along c."]}, "run_times": {"this_property": ["r²SCAN single point with independent-particle optics (9 atoms, 486 k-points, 95 bands, k·p interpolation between the k-points): 82 s on 4 vCPUs (Intel Xeon)."]}}